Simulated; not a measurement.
{"formula": "Ca2IrPdSn4", "space_group": "Amm2", "property": "electric field gradients and quadrupole couplings", "method": {"name": "r²SCAN", "program": "our DFT code", "known_error": "These runs use's own PAW data, which differ from the ground state's."}, "notes": ["The gradients are for atoms at rest. Vzz is the tensor's principal value of largest size. A coupling is the size of eQVzz/h, for the isotope's tabulated quadrupole moment Q (Stone, IAEA, INDC(NDS)-0833, 2021). A site's number counts its element's sites in the structure's order.", "Spin–orbit coupling is left out, which can move the gradients at and beside Ir and Sn. In our tests it moved some heavy elements' by next to nothing, and Bi's in Bi₂Se₃ by over half."], "caution": "Some of these results are doubtful; see the notes after them.", "structure": {"cell": {"a": 7.554, "b": 4.374, "c": 10.986}, "sites": [["Ca", "2a", 0, 0, 0], ["Ca", "2b", 0.5, 0, 0.1355], ["Ir", "2a", 0, 0, 0.2764], ["Pd", "2b", 0.5, 0, 0.8592], ["Sn", "4c", 0.2015, 0, 0.7129], ["Sn", "4c", 0.2936, 0, 0.4248]], "relaxed_in": "r²SCAN", "starting_structure": "a calculated one from the Open Quantum Materials Database"}, "values": {"sites": {"Ca1": {"Vzz_1e21_V_per_m2": -3.13, "asymmetry": 0.71, "isotope": "43Ca", "quadrupole_coupling_size_MHz": 3.08, "highest_NQR_line_MHz": 0.625}, "Ca2": {"Vzz_1e21_V_per_m2": 1.92, "asymmetry": 0.84, "isotope": "43Ca", "quadrupole_coupling_size_MHz": 1.9, "highest_NQR_line_MHz": 0.376}, "Ir": {"Vzz_1e21_V_per_m2": -10.0, "asymmetry": 0.57, "Vzz_axis": "along b", "isotope": "191Ir", "quadrupole_coupling_size_MHz": 197, "highest_NQR_line_MHz": 104}, "Pd": {"Vzz_1e21_V_per_m2": 1.88, "asymmetry": 0.96, "isotope": "105Pd", "quadrupole_coupling_size_MHz": 30.0, "highest_NQR_line_MHz": 7.99}, "Sn1": {"Vzz_1e21_V_per_m2": 17.5, "asymmetry": 0.39}, "Sn2": {"Vzz_1e21_V_per_m2": 11.9, "asymmetry": 0.26}}}, "ground_state": {"method": "r²SCAN", "program": "our DFT code", "energy_above_hull_meV_per_atom": 9, "magnetic_order": "none"}, "notes_on_the_results": {"notes": ["By Löwdin's projections in our DFT code, Ir's d orbitals hold 8.25 electrons, and dxy + dx²−y² − (dxz + dyz)/2 − dz² is −0.04, with z along the axis of Vzz. These counts move charge from anions to cations, so they compare only between sites with like neighbours, and to about 0.03 electron. A positive imbalance makes Vzz more positive, but uneven p orbitals, which aren't counted, often outweigh it.", "The gradient at Pd is what is left of large parts that cancel. In our repeats of gradients over 0.3 × 10²¹ V/m² that passed our other checks, our DFT code's and VASP's sizes differed by over a quarter at 3 of 36 sites of Pd.", "The gradient at Ir is less sure than the known error says.", "At Ca1, Ca2, Pd, Sn1 and Sn2, a coarser mesh of k-points may change the gradient by up to a quarter, or by 0.04 × 10²¹ V/m² where it is small.", "Where the asymmetry is near 1, Vzz's sign and axis say little."]}, "run_times": {"this_property": ["Our DFT code, r²SCAN single point with electric field gradients (8 atoms, 2,240 k-points): 3.8 min on 4 vCPUs (Intel Xeon).", "Our DFT code, r²SCAN single point with electric field gradients on a coarser k-mesh as a check (8 atoms, 960 k-points): 1.7 min on 4 vCPUs (Intel Xeon).", "Our DFT code, r²SCAN single point (8 atoms, 540 k-points): 51 s on 4 vCPUs (AMD EPYC).", "Together these used 25 vCPU-minutes."]}}